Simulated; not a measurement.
{"formula": "C22H16N2O12", "space_group": "P-1", "property": "electric field gradients and quadrupole couplings", "method": {"name": "r²SCAN+rVV10", "program": "dft", "known_error": "In our tests on 74 crystals, 83 quadrupole couplings of various elements lay typically 10% from the measured ones, and within 25% four times in five, though small ones can be far off."}, "notes": ["The gradients are for atoms at rest. Vzz is the tensor's principal value of largest size. A coupling is the size of eQVzz/h, for the isotope's tabulated quadrupole moment Q (Stone, IAEA, INDC(NDS)-0833, 2021). A site's number counts its element's sites in the structure's order.", "Our tests had no ²H, and no ¹⁴N in a molecule. Where water or a CH₃, NH₃ or NH₄ group turns, a measured coupling is an average, and can be far smaller.", "The remaining notes are on the crystal's structure and ground state.", "In a crystal of molecules, the gap in r²SCAN+rVV10 was typically 35 to 45% narrower than by G₀W₀ in our tests."], "caution": "Some of these results are doubtful; see the notes after them.", "structure": {"cell": {"a": 7.086, "b": 7.373, "c": 9.874, "alpha": 71.28, "beta": 85.63, "gamma": 76.25}, "sites": [["C", "2i", 0.0211, 0.0613, 0.1197], ["C", "2i", 0.0713, 0.0951, 0.2552], ["C", "2i", 0.0954, 0.8082, 0.9975], ["C", "2i", 0.11, 0.8749, 0.1122], ["C", "2i", 0.2136, 0.6026, 0.0125], ["C", "2i", 0.2335, 0.4024, 0.4872], ["C", "2i", 0.2798, 0.1999, 0.5499], ["C", "2i", 0.2801, 0.5198, 0.5578], ["C", "2i", 0.3739, 0.1186, 0.6821], ["C", "2i", 0.4156, 0.2416, 0.7502], ["C", "2i", 0.4332, 0.9008, 0.7426], ["H", "2i", 0.0583, 0.628, 0.8248], ["H", "2i", 0.1645, 0.467, 0.3834], ["H", "2i", 0.1976, 0.7753, 0.2024], ["H", "2i", 0.2444, 0.1036, 0.4972], ["H", "2i", 0.2498, 0.6788, 0.5173], ["H", "2i", 0.4006, 0.5299, 0.7338], ["H", "2i", 0.4139, 0.3192, 0.119], ["H", "2i", 0.4841, 0.1918, 0.854], ["O", "2i", 0.0321, 0.2735, 0.2625], ["O", "2i", 0.1552, 0.9557, 0.3529], ["O", "2i", 0.1885, 0.5139, 0.9275], ["O", "2i", 0.3357, 0.5254, 0.1125], ["O", "2i", 0.3885, 0.7977, 0.6803], ["O", "2i", 0.4657, 0.1664, 0.1394], ["N", "2i", 0.3687, 0.4358, 0.6857]], "relaxed_in": "r²SCAN+rVV10", "starting_structure": "a measured one from the Crystallography Open Database"}, "values": {"sites": {"C1": {"Vzz_1e21_V_per_m2": 2.6, "asymmetry": 0.46}, "C2": {"Vzz_1e21_V_per_m2": 3.41, "asymmetry": 0.56}, "C3": {"Vzz_1e21_V_per_m2": 2.65, "asymmetry": 0.4}, "C4": {"Vzz_1e21_V_per_m2": 3.74, "asymmetry": 0.18}, "C5": {"Vzz_1e21_V_per_m2": 3.55, "asymmetry": 0.21}, "C6": {"Vzz_1e21_V_per_m2": 3.24, "asymmetry": 0.17}, "C7": {"Vzz_1e21_V_per_m2": 5.09, "asymmetry": 0.22}, "C8": {"Vzz_1e21_V_per_m2": -3.95, "asymmetry": 0.81}, "C9": {"Vzz_1e21_V_per_m2": 2.37, "asymmetry": 0.38}, "C10": {"Vzz_1e21_V_per_m2": -3.52, "asymmetry": 0.91}, "C11": {"Vzz_1e21_V_per_m2": 3.52, "asymmetry": 0.6}, "H1": {"Vzz_1e21_V_per_m2": 1.1, "asymmetry": 0.41, "isotope": "2H", "quadrupole_coupling_size_MHz": 0.076, "highest_NQR_line_MHz": 0.065}, "H2": {"Vzz_1e21_V_per_m2": 2.85, "asymmetry": 0.04, "isotope": "2H", "quadrupole_coupling_size_MHz": 0.197, "highest_NQR_line_MHz": 0.15}, "H3": {"Vzz_1e21_V_per_m2": 2.88, "asymmetry": 0.02, "isotope": "2H", "quadrupole_coupling_size_MHz": 0.199, "highest_NQR_line_MHz": 0.15}, "H4": {"Vzz_1e21_V_per_m2": 2.56, "asymmetry": 0.01, "isotope": "2H", "quadrupole_coupling_size_MHz": 0.177, "highest_NQR_line_MHz": 0.133}, "H5": {"Vzz_1e21_V_per_m2": 2.61, "asymmetry": 0.05, "isotope": "2H", "quadrupole_coupling_size_MHz": 0.18, "highest_NQR_line_MHz": 0.138}, "H6": {"Vzz_1e21_V_per_m2": 2.77, "asymmetry": 0.11, "isotope": "2H", "quadrupole_coupling_size_MHz": 0.192, "highest_NQR_line_MHz": 0.149}, "H7": {"Vzz_1e21_V_per_m2": 1.39, "asymmetry": 0.22, "isotope": "2H", "quadrupole_coupling_size_MHz": 0.096, "highest_NQR_line_MHz": 0.077}, "H8": {"Vzz_1e21_V_per_m2": 2.76, "asymmetry": 0.06, "isotope": "2H", "quadrupole_coupling_size_MHz": 0.191, "highest_NQR_line_MHz": 0.146}, "O1": {"Vzz_1e21_V_per_m2": 11.4, "asymmetry": 0.22, "isotope": "17O", "quadrupole_coupling_size_MHz": 7.09, "highest_NQR_line_MHz": 2.11}, "O2": {"Vzz_1e21_V_per_m2": -14.6, "asymmetry": 0.15, "isotope": "17O", "quadrupole_coupling_size_MHz": 9.03, "highest_NQR_line_MHz": 2.7}, "O3": {"Vzz_1e21_V_per_m2": -10.8, "asymmetry": 0.84, "isotope": "17O", "quadrupole_coupling_size_MHz": 6.67, "highest_NQR_line_MHz": 1.81}, "O4": {"Vzz_1e21_V_per_m2": -11.2, "asymmetry": 0.73, "isotope": "17O", "quadrupole_coupling_size_MHz": 6.91, "highest_NQR_line_MHz": 1.91}, "O5": {"Vzz_1e21_V_per_m2": -14.5, "asymmetry": 0.16, "isotope": "17O", "quadrupole_coupling_size_MHz": 8.99, "highest_NQR_line_MHz": 2.68}, "O6": {"Vzz_1e21_V_per_m2": 11.5, "asymmetry": 0.21, "isotope": "17O", "quadrupole_coupling_size_MHz": 7.12, "highest_NQR_line_MHz": 2.12}, "N": {"Vzz_1e21_V_per_m2": 1.97, "asymmetry": 0.38, "Vzz_axis": "at 87° to the line to its nearest atom, an H", "isotope": "14N", "quadrupole_coupling_size_MHz": 0.973, "highest_NQR_line_MHz": 0.823}}}, "ground_state": {"method": "r²SCAN+rVV10", "program": "dft", "energy_above_hull_meV_per_atom": 184, "magnetic_order": "none"}, "notes_on_the_results": {"notes": ["By Löwdin's projections, N's p orbital along the axis of Vzz holds 1.19 electrons, and the two across it 1.35 each on average. These counts move charge from anions to cations, so they compare only between sites with like neighbours, and to about 0.03 electron. In our tests an imbalance of under 0.2 electron followed the gradient poorly.", "Where the asymmetry is near 1, Vzz's sign and axis say little."]}, "run_times": {"this_property": ["r²SCAN+rVV10 single point with electric field gradients (52 atoms, 100 k-points): 16 s on 16 vCPUs (AMD EPYC).", "r²SCAN+rVV10 single point (52 atoms, 100 k-points): 43 s on 16 vCPUs (AMD EPYC).", "Together these used 16 vCPU-minutes."]}}